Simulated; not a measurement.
{"formula": "Sr2Ni3RhAs4", "space_group": "P-4m2", "property": "electric field gradients and quadrupole couplings", "method": {"name": "r²SCAN", "program": "our DFT code", "known_error": "In our tests on 74 crystals, none a known magnet or with a U, 83 quadrupole couplings lay typically 10% from the measured ones, but small ones can be far off, and in four salts with nearly degenerate d orbitals Fe's Mössbauer splittings were mostly 1.6 to 3 times too large."}, "notes": ["The gradients are for atoms at rest. Vzz is the tensor's principal value of largest size. A coupling is the size of eQVzz/h, for the isotope's tabulated quadrupole moment Q (Stone, IAEA, INDC(NDS)-0833, 2021). A site's number counts its element's sites in the structure's order.", "The gradients are those of the magnetic state, whose order, uneven filling of the orbitals or slight distortion can give a site a gradient or an asymmetry that the structure's symmetry forbids. Where it makes a site's atoms differ, the largest is given. An NQR line leaves out the hyperfine field of that order, which would split it.", "The remaining notes are on the crystal's structure and ground state.", "r²SCAN can give a metal moments that are too large, or that the real one lacks, and can choose the wrong order."], "caution": "Some of these results are doubtful; see the notes after them.", "values": {"sites": {"Sr": {"Vzz_1e21_V_per_m2": -0.5, "asymmetry": 0.5, "isotope": "87Sr", "quadrupole_coupling_size_MHz": 3.7, "highest_NQR_line_MHz": 0.604}, "Ni1": {"Vzz_1e21_V_per_m2": -5.69, "asymmetry": 0.0, "isotope": "61Ni", "quadrupole_coupling_size_MHz": 22.3, "highest_NQR_line_MHz": 11.1}, "Ni2": {"Vzz_1e21_V_per_m2": -1.61, "asymmetry": 0.37, "isotope": "61Ni", "quadrupole_coupling_size_MHz": 6.31, "highest_NQR_line_MHz": 3.23}, "Rh": {"Vzz_1e21_V_per_m2": -3.56, "asymmetry": 0.0}, "As1": {"Vzz_1e21_V_per_m2": -13.3, "asymmetry": 0.0, "Vzz_axis": "along c", "isotope": "75As", "quadrupole_coupling_size_MHz": 99.9, "highest_NQR_line_MHz": 50.0}, "As2": {"Vzz_1e21_V_per_m2": -13.8, "asymmetry": 0.0, "Vzz_axis": "along c", "isotope": "75As", "quadrupole_coupling_size_MHz": 104, "highest_NQR_line_MHz": 52.1}, "As3": {"Vzz_1e21_V_per_m2": -0.38, "asymmetry": 0.34, "Vzz_axis": "at right angles to c", "isotope": "75As", "quadrupole_coupling_size_MHz": 2.87, "highest_NQR_line_MHz": 1.46}}}, "structure": {"cell": {"a": 4.234, "c": 9.796}, "sites": [["Sr", "2g", 0, 0.5, 0.2546], ["Ni", "1a", 0, 0, 0], ["Ni", "2g", 0, 0.5, 0.6145], ["Rh", "1b", 0.5, 0.5, 0], ["As", "1c", 0.5, 0.5, 0.5], ["As", "1d", 0, 0, 0.5], ["As", "2g", 0, 0.5, 0.8635]], "relaxed_in": "r²SCAN", "starting_structure": "a calculated one from the Alexandria database"}, "ground_state": {"method": "r²SCAN", "program": "our DFT code", "energy_above_hull_meV_per_atom": 35, "magnetic_order": "antiferromagnetic", "kind_of_order_is_decided_in_this_method": false}, "notes_on_the_results": {"notes": ["At As3, a coarser mesh of k-points changes the gradient by 14%.", "By Löwdin's projections, As1's p orbital along the axis of Vzz holds 1.35 electrons, and the two across it 1.14 each on average; As2's p orbital along the axis of Vzz holds 1.36 electrons, and the two across it 1.13 each on average; As3's p orbital along the axis of Vzz holds 1.29 electrons, and the two across it 1.24 each on average. These counts move charge from anions to cations, so they compare only between sites with like neighbours, and to about 0.03 electron. In our tests such counts followed large changes of a gradient, but not always those of about 10%.", "The gradient at Ni1 and Ni2 is less sure than the known error says. In our repeats of gradients over 0.3 × 10²¹ V/m² that passed our other checks, our DFT code's and VASP's sizes differed by over a quarter at 17 of 48 sites of Ni and 12 of 44 of Ir, against 4% of all others.", "At Sr, Ni1, Ni2 and Rh, a coarser mesh of k-points may change the gradient by up to a quarter, or by 0.04 × 10²¹ V/m² where it is small.", "The remaining notes are on the crystal's structure and ground state.", "The magnetic order is undecided, since the lowest states are too close to rank with confidence."]}, "run_times": {"this_property": ["Our DFT code, r²SCAN single point with electric field gradients, 2 runs (20 atoms, spin-polarised): 61 s (288 k-points) and 2.3 min (576 k-points) on 16 vCPUs.", "Our DFT code, r²SCAN single point (20 atoms, 288 k-points, spin-polarised): 87 s on 16 vCPUs (AMD EPYC).", "Together these used 76 vCPU-minutes."]}}